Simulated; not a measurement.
{"material": "amorphous SiO₂/largely crystalline HfO₂ with an oxide layer of 75% Tm and 25% Po", "family": "dipole layers between amorphous silica and largely crystalline hafnia", "design": {"dopant": "Po", "codopant": "Tm", "share": 75}, "added_cations_1e14_per_cm2": {"Po": 1.81, "Tm": 5.44}, "method": "Learned potentials made this structure. NEP89 quenched the two films, and PET-MAD relaxed them, and then, with every mass set to 25 u, melted the middle of the stack at 5000 K, held it at 3200 K for 4.5 ps, cooled it to 1400 K in 9 ps and then to 100 K, and relaxed it. r²SCAN in our DFT code at 500 eV (PAW, Γ point, dipole correction) then relaxed it for up to 12 steps, towards 0.12 eV/Å. Atoms tagged 0 stayed where the potentials put them, and those tagged 2 moved as one body. The undoped stacks' and crystalline oxides' values were calculated beforehand in our DFT code, with the same PAW files. A threshold shift is the vacuum step of a blank, which is the same stack with a layer of HfO₂, less this stack's. The learned potential is poor for open 4f shells, so it melted Lu in place of Tm, and only the DFT relaxation tells the two apart. There Tm is trivalent, with its 4f electrons held in the core, so their levels are left out of the gap.", "check_against_measurements": "This method missed its check: for six elements, differences between mean shifts were 0.32 V off, where 0.25 was allowed and predicting no change gives 0.44. That supports a large change's direction, and not its size. The other quantities are unchecked. No measured shift was compared for Po. No measured shift was compared for Tm.", "limits": "There is no silicon channel, gate metal or fixed charge, and the layer was put at the interface by hand. The potentials have no explicit long-range electrostatics. PET-MAD's energies favour large dipoles more than r²SCAN's do, so it probably exaggerates differences between layers. The slab's free faces can set its gap. The melt's height is fixed by an assumed volume for each oxide, which the added thickness mostly repeats.", "note": "This is one small glass. Its step scatters from glass to glass by 0.6 to 1.2 V, depending on the layer, so only the mean of many is a prediction. A state's shares are as our DFT code divides it among the atoms, and another division would give other shares.", "caution": "Some of these results are doubtful; see the notes after them.", "zero_of_the_shifts": "The blank only adds HfO₂ to HfO₂, which should shift nothing, yet its vacuum step lies 0.26 ± 0.05 V from that of the stack with no layer, for an unknown cause. So the zero of these shifts is unsure by about that much, and those from the blank were mostly more negative than the measured ones.", "threshold_shift_of_all_cells_V": {"mean": -0.529, "standard_error": 0.073, "cells": 125, "mean_from_the_stack_with_no_layer": -0.262}, "r2SCAN": {"vacuum_step_hafnia_less_silica_eV": -1.327, "slab_gap_eV": 2.955, "highest_filled_state_shares": {"O": 0.94, "Si": 0.02, "Hf": 0.0, "Po": 0.0, "Tm": 0.03}, "lowest_empty_state_shares": {"O": 0.48, "Si": 0.01, "Hf": 0.03, "Po": 0.45, "Tm": 0.03}, "threshold_shift_V": 0.32, "largest_force_left_eV_per_angstrom": 0.585, "dopants": {"Po": {"effective_coordination_number": 3.58, "oxygen_bond_angstrom": 2.093, "share_of_its_oxygens_on_Si": 0.14, "share_of_its_oxygens_on_Hf": 0.57}, "Tm": {"effective_coordination_number": 5.43, "oxygen_bond_angstrom": 2.24, "share_of_its_oxygens_on_Si": 0.44, "share_of_its_oxygens_on_Hf": 0.52}}, "Si_O_Si_bridges": 43, "oxygens_on_one_Si": 11, "O_O_bonds": 0}, "structure_from_the_learned_potentials": {"cell_angstrom": [10.5, 10.5, 29.0], "elements": "O Si O Si O O O O O O Si O Si O O O O Si O Si O O O Si O O Si O O O O Si Si Si O O Si O Si O O O O O O O Si Si Si O Si O Si Si O Si O O O O Si O Si Si O O O O O O Si O O Hf O O Hf Hf Hf Hf O Hf O O Hf O Hf Hf Hf Hf O Hf O O O Hf O O Hf Hf O O O O O O O O O O O Hf Hf O O O O O Hf O Hf Hf O Hf Hf O O O Hf O O O O O O O Hf O O O O O O O O Po O Tm O Tm O O Po O O O O Tm Tm Tm Tm O O O O", "tags": "011100111010010010100100011001100000111000110001110100000111101111111011211212222112122221111221122112222122121211212221211211122221121111121211111111111111111111111", "positions_angstrom": [[3.092, 1.121, 7.503], [1.178, 7.82, 11.782], [5.376, 5.898, 9.622], [6.206, 10.437, 10.336], [2.183, 6.984, 5.712], [3.866, 6.94, 7.752], [1.586, 2.174, 9.539], [0.112, 7.611, 10.466], [2.803, 0.946, 11.519], [9.058, 6.115, 8.421], [3.058, 10.062, 10.613], [5.565, 9.463, 7.344], [1.804, 0.98, 8.468], [0.394, 5.096, 10.021], [3.583, 2.873, 5.689], [0.832, 9.074, 6.35], [8.981, 2.208, 10.444], [8.568, 6.41, 6.91], [2.075, 10.139, 9.329], [7.041, 9.083, 7.906], [3.903, 4.361, 7.986], [0.613, 8.442, 13.158], [1.005, 6.893, 8.023], [4.42, 4.039, 6.472], [9.868, 6.897, 6.021], [4.872, 6.986, 13.825], [7.812, 0.587, 14.153], [9.535, 0.22, 5.342], [8.294, 2.97, 7.971], [0.429, 1.692, 12.027], [4.599, 10.138, 10.18], [8.001, 0.454, 5.875], [0.483, 0.132, 6.077], [3.167, 1.306, 5.898], [6.786, 10.088, 5.137], [8.024, 4.979, 6.288], [1.729, 5.115, 10.964], [5.604, 5.012, 12.127], [6.48, 5.474, 10.768], [7.524, 7.674, 7.152], [7.779, 2.079, 5.696], [0.487, 0.898, 7.523], [6.985, 9.195, 9.503], [7.451, 6.683, 11.187], [7.997, 10.326, 7.404], [5.934, 3.531, 6.678], [3.774, 6.914, 6.108], [7.721, 2.679, 9.549], [1.714, 2.136, 11.158], [2.524, 8.728, 11.393], [7.532, 3.424, 6.62], [1.589, 6.247, 12.132], [3.947, 5.738, 8.859], [5.308, 9.598, 5.747], [4.627, 8.132, 5.396], [0.841, 7.464, 6.499], [4.285, 0.281, 5.33], [6.624, 1.414, 9.698], [4.8, 4.6, 14.775], [9.401, 10.161, 11.257], [9.386, 1.196, 11.659], [4.343, 5.45, 5.644], [10.464, 6.461, 9.234], [5.6, 5.482, 13.663], [7.129, 4.07, 10.157], [9.432, 4.749, 15.151], [2.094, 3.661, 11.576], [2.852, 5.725, 9.997], [8.437, 1.121, 15.634], [1.712, 0.873, 5.265], [8.12, 5.753, 15.378], [6.657, 10.081, 11.812], [3.722, 3.091, 21.857], [6.444, 8.309, 18.478], [2.436, 6.657, 18.319], [8.922, 8.337, 23.811], [1.293, 8.417, 18.361], [10.219, 3.086, 23.439], [2.308, 8.338, 22.338], [4.971, 3.086, 23.441], [6.443, 10.086, 22.049], [6.499, 1.189, 18.374], [5.208, 6.597, 18.081], [8.971, 6.585, 21.853], [9.1, 10.029, 19.713], [8.922, 1.339, 23.811], [10.219, 6.586, 23.439], [10.22, 10.085, 23.44], [7.556, 1.336, 22.336], [1.381, 4.752, 18.341], [5.819, 8.38, 16.253], [3.954, 3.221, 19.706], [0.538, 0.264, 15.373], [8.971, 10.085, 21.854], [3.673, 8.339, 23.814], [6.506, 4.944, 18.475], [10.421, 10.182, 18.086], [3.673, 4.843, 23.815], [2.307, 4.839, 22.34], [3.913, 6.599, 19.755], [10.384, 4.668, 19.901], [0.863, 4.836, 23.861], [3.673, 1.34, 23.814], [8.922, 4.838, 23.812], [1.194, 6.588, 22.05], [5.074, 1.483, 19.759], [8.973, 3.087, 21.853], [6.116, 8.336, 23.859], [10.346, 1.331, 20.034], [6.444, 3.086, 22.05], [1.925, 4.802, 16.357], [4.97, 10.086, 23.44], [1.22, 1.277, 18.59], [10.289, 8.202, 19.704], [6.115, 1.336, 23.862], [10.39, 6.081, 17.864], [1.193, 3.087, 22.052], [1.194, 10.088, 22.051], [7.557, 4.836, 22.336], [6.229, 0.638, 14.29], [2.306, 1.338, 22.34], [9.256, 6.413, 19.669], [2.481, 10.119, 18.233], [7.556, 8.337, 22.336], [3.888, 10.104, 19.742], [2.576, 4.803, 20.106], [7.816, 1.228, 20.14], [3.722, 10.088, 21.856], [4.97, 6.586, 23.439], [6.443, 6.586, 22.049], [3.722, 6.589, 21.855], [7.846, 4.771, 20.139], [7.753, 8.48, 20.191], [0.864, 8.337, 23.863], [7.676, 2.981, 18.256], [2.547, 1.302, 20.203], [9.158, 3.022, 19.756], [7.358, 4.852, 16.527], [2.567, 8.411, 20.191], [0.864, 1.336, 23.863], [2.503, 2.879, 18.177], [6.115, 4.835, 23.861], [7.79, 9.97, 18.033], [5.228, 10.038, 18.135], [3.352, 9.061, 15.182], [1.985, 10.371, 14.127], [8.509, 1.526, 13.006], [8.823, 3.061, 16.372], [4.833, 3.88, 17.947], [4.977, 0.04, 15.75], [10.381, 2.902, 17.918], [5.534, 1.802, 16.765], [4.241, 7.216, 15.751], [7.724, 6.674, 18.401], [0.789, 8.226, 16.436], [7.146, 5.787, 14.1], [8.834, 7.176, 15.694], [9.438, 9.43, 15.997], [3.838, 3.251, 16.143], [8.145, 8.642, 11.954], [0.402, 6.265, 15.76], [5.066, 8.329, 19.96], [5.149, 4.928, 20.12], [8.381, 9.541, 14.063], [3.219, 1.285, 15.19]]}, "structure_after_r2SCAN": {"cell_angstrom": [10.5, 10.5, 29.0], "elements": "O Si O Si O O O O O O Si O Si O O O O Si O Si O O O Si O O Si O O O O Si Si Si O O Si O Si O O O O O O O Si Si Si O Si O Si Si O Si O O O O Si O Si Si O O O O O O Si O O Hf O O Hf Hf Hf Hf O Hf O O Hf O Hf Hf Hf Hf O Hf O O O Hf O O Hf Hf O O O O O O O O O O O Hf Hf O O O O O Hf O Hf Hf O Hf Hf O O O Hf O O O O O O O Hf O O O O O O O O Po O Tm O Tm O O Po O O O O Tm Tm Tm Tm O O O O", "tags": "011100111010010010100100011001100000111000110001110100000111101111111011211212222112122221111221122112222122121211212221211211122221121111121211111111111111111111111", "positions_angstrom": [[3.092, 1.121, 7.503], [0.97, 7.702, 11.728], [5.457, 5.911, 9.428], [6.137, 10.462, 10.314], [2.183, 6.984, 5.712], [3.866, 6.94, 7.752], [1.592, 2.163, 9.552], [-0.013, 7.54, 10.381], [2.63, 0.89, 11.606], [9.058, 6.115, 8.421], [2.932, 10.025, 10.723], [5.565, 9.463, 7.344], [1.804, 0.98, 8.468], [0.484, 5.034, 9.934], [3.583, 2.873, 5.689], [0.832, 9.074, 6.35], [8.925, 2.025, 10.232], [8.568, 6.41, 6.91], [2.108, 10.135, 9.333], [7.041, 9.083, 7.906], [3.903, 4.361, 7.986], [0.021, 7.953, 13.001], [1.005, 6.893, 8.023], [4.42, 4.039, 6.472], [9.868, 6.897, 6.021], [4.4, 7.055, 13.28], [7.303, 0.532, 13.479], [9.535, 0.22, 5.342], [8.294, 2.97, 7.971], [0.302, 1.959, 12.0], [4.541, 10.051, 10.446], [8.001, 0.454, 5.875], [0.483, 0.132, 6.077], [3.167, 1.306, 5.898], [6.786, 10.088, 5.137], [8.024, 4.979, 6.288], [1.777, 5.076, 10.933], [5.445, 4.992, 11.829], [6.481, 5.427, 10.603], [7.524, 7.674, 7.152], [7.779, 2.079, 5.696], [0.487, 0.898, 7.523], [6.921, 9.19, 9.508], [7.517, 6.576, 11.018], [7.997, 10.326, 7.404], [5.934, 3.531, 6.678], [3.774, 6.914, 6.108], [7.643, 2.603, 9.463], [1.674, 2.153, 11.176], [2.217, 8.752, 11.499], [7.532, 3.424, 6.62], [1.498, 6.179, 12.103], [3.947, 5.738, 8.859], [5.308, 9.598, 5.747], [4.627, 8.132, 5.396], [0.841, 7.464, 6.499], [4.285, 0.281, 5.33], [6.46, 1.405, 9.569], [4.445, 4.781, 14.397], [9.674, 10.172, 11.35], [9.377, 1.231, 11.565], [4.343, 5.45, 5.644], [10.47, 6.387, 9.18], [5.245, 5.636, 13.266], [7.107, 3.987, 10.1], [9.081, 4.98, 14.52], [2.199, 3.652, 11.564], [2.929, 5.779, 10.066], [7.717, 1.075, 15.128], [1.712, 0.873, 5.265], [7.78, 5.924, 14.906], [6.927, 10.266, 11.678], [3.153, 3.197, 21.167], [5.927, 8.393, 17.854], [2.099, 6.836, 17.549], [8.353, 8.443, 23.121], [0.76, 8.449, 17.809], [9.65, 3.192, 22.749], [1.739, 8.444, 21.648], [4.402, 3.192, 22.751], [5.874, 10.192, 21.359], [6.001, 1.316, 17.701], [4.772, 6.649, 17.445], [8.402, 6.691, 21.163], [8.585, 10.139, 19.118], [8.353, 1.445, 23.121], [9.65, 6.692, 22.749], [9.651, 10.191, 22.75], [6.987, 1.442, 21.646], [0.854, 4.942, 17.566], [5.406, 8.42, 15.668], [3.395, 3.313, 19.025], [0.014, 0.935, 15.542], [8.402, 10.191, 21.164], [3.104, 8.445, 23.124], [6.046, 5.011, 17.823], [9.933, 10.114, 17.602], [3.104, 4.949, 23.125], [1.738, 4.945, 21.65], [3.43, 6.668, 19.083], [9.836, 4.851, 19.124], [0.294, 4.942, 23.171], [3.104, 1.446, 23.124], [8.354, 4.944, 23.122], [0.625, 6.694, 21.36], [4.545, 1.604, 19.058], [8.404, 3.193, 21.163], [5.547, 8.442, 23.169], [9.81, 1.479, 19.222], [5.875, 3.192, 21.36], [1.416, 5.072, 15.627], [4.401, 10.192, 22.75], [0.682, 1.38, 17.732], [9.786, 8.318, 19.248], [5.546, 1.442, 23.172], [10.086, 6.574, 17.27], [0.625, 3.193, 21.362], [0.625, 10.194, 21.361], [6.988, 4.942, 21.646], [5.716, 0.656, 13.606], [1.737, 1.444, 21.65], [8.752, 6.584, 19.035], [1.994, 10.218, 17.509], [6.987, 8.443, 21.646], [3.341, 10.244, 19.032], [2.015, 4.938, 19.361], [7.274, 1.338, 19.481], [3.153, 10.194, 21.166], [4.401, 6.692, 22.749], [5.874, 6.692, 21.359], [3.154, 6.695, 21.165], [7.311, 4.854, 19.472], [7.214, 8.572, 19.536], [0.296, 8.443, 23.173], [7.237, 3.022, 17.534], [2.008, 1.428, 19.472], [8.659, 3.159, 19.039], [7.066, 4.902, 15.959], [1.998, 8.522, 19.497], [0.296, 1.442, 23.173], [2.003, 3.029, 17.429], [5.546, 4.941, 23.171], [7.31, 10.041, 17.414], [4.757, 10.134, 17.485], [2.947, 9.054, 14.658], [1.24, 10.342, 14.333], [8.322, 1.635, 12.775], [8.449, 3.067, 15.581], [4.383, 3.941, 17.312], [4.545, 0.042, 15.142], [9.894, 3.163, 17.205], [5.017, 1.879, 16.085], [3.819, 7.238, 15.23], [7.252, 6.782, 17.751], [0.419, 8.694, 15.646], [6.717, 6.112, 13.738], [8.482, 7.349, 15.234], [8.747, 9.646, 15.699], [3.36, 3.293, 15.559], [8.314, 8.538, 11.714], [0.038, 6.64, 14.822], [4.507, 8.428, 19.286], [4.617, 5.004, 19.475], [8.084, 9.569, 13.668], [2.683, 1.243, 14.801]]}, "notes_on_the_results": {"known_limit": "Where our DFT code holds a lanthanide's 4f shell in the core, it uses pslibrary's PAW files with an added f projector. That projector was set by agreement with VASP, so a repeat in VASP isn't wholly independent. "}, "run_times": ["melt and quench of 2 cells with the learned potential PET-MAD, 64 runs (165 atoms): 2,279 to 7,648 s each on 4 vCPUs (AMD EPYC, Intel Xeon).", "r²SCAN relaxation in our DFT code, 127 runs (165 atoms): 363 to 1,879 s each on 16 vCPUs (AMD EPYC, Intel Xeon).", "HSE06 single point in our DFT code, 4 runs (165 atoms): 775 to 1,304 s each on 16 vCPUs (AMD EPYC, Intel Xeon)."]}